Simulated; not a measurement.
{"formula": "Cs2Al2O(AsO4)2", "space_group": "P-1", "property": "elastic stiffness", "method": {"name": "r²SCAN, from the stresses under strains of about 1% with the atoms relaxed, at 0 K", "program": "dft", "known_error": "In our tests of r²SCAN on semiconductors and insulators without moments, the bulk modulus was typically 6% from the measured one (167 crystals), and the shear modulus 4%, mostly too high (57)."}, "notes": ["The constants are the independent ones, in Voigt's notation, with x along a and y in the plane of a and b.", "The first three moduli are a polycrystal's, as Hill's means of Reuss's and Voigt's bounds, and they give the sound speeds and the Debye temperature. The hydrostatic bulk modulus is a single crystal's, in the limit of zero pressure. The minimum conductivity is Cahill's estimate of what vibrations alone would carry in the same solid fully disordered, at high temperature, and isn't the crystal's.", "An elastically stable crystal can still have unstable vibrations.", "The remaining notes are on the crystal's structure and ground state.", "The gap in r²SCAN is typically 20 to 30% too narrow, by our tests."], "caution": "Some of these results are doubtful; see the notes after them.", "structure": {"cell": {"a": 5.028, "b": 7.25, "c": 8.212, "alpha": 95.26, "beta": 107.07, "gamma": 108.25}, "sites": [["Cs", "2i", 0.2141, 0.801, 0.6538], ["Al", "2i", 0.1659, 0.2329, 0.9751], ["As", "2i", 0.375, 0.6481, 0.2253], ["O", "1a", 0, 0, 0], ["O", "2i", 0.0431, 0.6805, 0.1926], ["O", "2i", 0.2887, 0.3984, 0.1777], ["O", "2i", 0.4017, 0.2492, 0.5745], ["O", "2i", 0.5075, 0.7516, 0.0736]], "relaxed_in": "r²SCAN", "starting_structure": "a calculated one from the Materials Cloud three-dimensional crystals database, as copied in the data set Massive Atomic Diversity"}, "values": {"bulk_modulus_GPa": 30.0, "shear_modulus_GPa": 17.8, "young_modulus_GPa": 44.7, "poisson_ratio": 0.25, "elastically_stable": true, "elastic_constants_GPa": {"C11": 61.8, "C12": 13.7, "C13": 18.6, "C22": 88.4, "C23": 16.7, "C33": 36.7, "C44": 12.0, "C55": 24.6, "C66": 20.3, "C14": -1.6, "C15": 0.3, "C16": 1.6, "C24": 8.2, "C25": -3.6, "C26": 15.2, "C34": -0.2, "C35": 2.2, "C36": -3.1, "C45": 0.0, "C46": -0.8, "C56": -7.3}, "density_g_per_cm3": 3.83, "hydrostatic_bulk_modulus_GPa": 28.3, "bulk_modulus_bounds_GPa": [28.3, 31.7], "shear_modulus_bounds_GPa": [15.1, 20.6], "universal_anisotropy_index": 1.9, "bulk_over_shear_modulus": 1.68, "young_moduli_along_x_y_z_GPa": [51.5, 60.0, 27.1], "linear_compressibilities_along_x_y_z_per_TPa": [8.8, 7.28, 19.2], "longitudinal_sound_speed_km_per_s": 3.75, "transverse_sound_speed_km_per_s": 2.16, "mean_sound_speed_km_per_s": 2.4, "debye_temperature_K": 274, "minimum_lattice_thermal_conductivity_W_per_m_K": 0.66}, "ground_state": {"method": "r²SCAN", "program": "dft", "energy_above_hull_meV_per_atom": 0, "magnetic_order": "none"}, "notes_on_the_results": {"notes": ["The crystal is so anisotropic that its polycrystal's shear modulus, and what follows from that, is only a rough guide."]}, "run_times": {"this_property": ["r²SCAN relaxation in a fixed cell for the elastic constants, 13 runs (15 atoms, 72 k-points): from 13 s (2 steps) to 27 s (6 steps) on 16 vCPUs (AMD EPYC), summing to 4.2 min."]}}